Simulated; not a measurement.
{"formula": "Pt5Zn6", "space_group": "Immm", "property": "orbital make-up of the electronic states", "method": {"name": "r²SCAN, with Löwdin's projections of the states", "program": "our DFT code", "known_error": "In our tests on 61 crystals, our DFT code and VASP agreed within 0.05 eV on a centre and 1 point on a share nine times in ten, but another choice of orbitals often changes a share by 10 to 60% of itself, and typically moves a centre by 0.1 eV, or by 0.3 for an early metal's d and 0.7 for a metal's p."}, "notes": ["Our DFT code projects the states on free atoms' orbitals, made orthogonal by Löwdin's method, and our own script averages over energy, so counts and shares are approximate.", "A shell's centre is the mean energy of the middle 80% of its filled states, over all its element's atoms, and its marks are the means around their 10% and 90% points. Its count includes its share of the bonds, so a formally empty shell has one too.", "In our tests against measurement (in arXiv:1505.05245 and arXiv:2007.11150), r²SCAN put the d states of Zn and Cd 1.6 to 3.2 eV too high.", "Energies are from the Fermi level, and states are counted down to −12 eV, or −17 for Zn 3d. A shell may have gaps between its marks, so its centre is a mean and needn't be a level. Weight in a distant band can pull a mark far out, and the centre too.", "Densities of states are of both spins, and are converged to about 5%, except beside narrow peaks and in dips. Those at the Fermi level are averaged over about 0.1 eV, so beside a steep edge they take in its tail.", "These states are calculated without spin–orbit coupling, which would split Pt 5d."], "caution": "Some of these results are doubtful; see the notes after them.", "structure": {"cell": {"a": 4.352, "b": 5.772, "c": 13.043}, "sites": [["Pt", "2a", 0, 0, 0], ["Pt", "4i", 0, 0, 0.3305], ["Pt", "4j", 0.5, 0, 0.1607], ["Zn", "4h", 0, 0.2305, 0.5], ["Zn", "8l", 0, 0.2602, 0.1622]], "relaxed_in": "r²SCAN", "starting_structure": "a calculated one from the Alexandria database"}, "values": {"filled_shells": {"Pt 5d": {"electrons_per_atom": 9.3, "centre_eV": -3.6, "lower_mark_eV": -6.4, "upper_mark_eV": -1.9}, "Zn 3d": {"electrons_per_atom": 10.0, "centre_eV": -7.5, "lower_mark_eV": -8.0, "upper_mark_eV": -6.4}}, "states_at_the_fermi_level_per_eV_per_atom": 0.22, "mean_states_per_eV_per_atom_in_ranges_from_the_fermi_level": {"−1.5 to 0 eV": 0.26, "−0.3 to 0 eV": 0.19, "0 to 0.3 eV": 0.27, "0 to 1.5 eV": 0.3}, "shares_at_the_fermi_level_percent": {"Pt 5d": 35, "Zn 3d": 2, "the rest": 64}, "states_at_the_fermi_level_per_eV_per_atom_of_its_element": {"Pt 5d": 0.17, "Zn 3d": 0.007}}, "ground_state": {"method": "r²SCAN", "program": "our DFT code", "energy_above_hull_meV_per_atom": 28, "magnetic_order": "none"}, "notes_on_the_results": {"notes": ["Within 1.5 eV of the Fermi level the density of states, per eV and atom and averaged over about 0.1 eV, is highest (0.42) at the lower end of that range. Within 1.5 eV of the Fermi level it is lowest (0.19) at −0.20 eV.", "The rest of the states lies in shells that aren't named, such as most elements' outer s, or in no orbital, as between the atoms. At the Fermi level it is so large that the named shells are a poor description. Most metals' empty p shells aren't projected on, so their neighbours' counts and shares take in part of that weight."]}, "run_times": {"this_property": ["Our DFT code, r²SCAN single point with density of states (11 atoms, 9×9×9 k-mesh, 16×16×16 k-mesh for the density of states): 50 s on 16 vCPUs (AMD EPYC)."]}}